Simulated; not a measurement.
{"formula": "Ba6Ga2Bi", "space_group": "Immm", "property": "relaxed structure and formation energy", "method": {"name": "r²SCAN", "program": "dft", "known_error": "On alloys and other crystals with few anions or none in our tests, it missed measured formation enthalpies by 0.05 eV per atom and volumes by 1.5% on average. Its competing phases and elements may have used any of our builds. Put on one zero, their energies agreed within 0.13 meV per atom in nine of ten, but about one magnetic run in fifty ended in another state."}, "notes": ["The hull is built from a list of measured and predicted phases of these elements, in the same method. Most of those were relaxed by a learned potential and then loosely by DFT, which in a few left the potential's cell as it was.", "Without spin–orbit coupling, which lowers free atoms of Tl, Pb, Bi and Po, the cohesive energy is too high.", "The states at the Fermi level are averaged over about 0.1 eV.", "A label such as Ba1 counts that element's sites, in the structure's order.", "The formation energy is relative to bcc Ba, α-Ga and rhombohedral Bi.", "Our list of phases has no other structure of this formula, so none was compared."], "caution": "Some of these results are doubtful; see the notes after them.", "values": {"formation_energy_eV_per_atom": -0.517, "energy_above_hull_meV_per_atom": null, "cohesive_energy_eV_per_atom": 2.76, "band_gap_eV": 0.0, "states_at_fermi_level_per_eV_per_atom": 0.39, "unenhanced_sommerfeld_coefficient_mJ_per_K2_per_mol_of_atoms": 0.91, "density_g_per_cm3": 4.88, "volume_Å3_per_atom": 44.29, "magnetic_order": "antiferromagnetic", "kind_of_order_is_decided_in_this_method": true, "net_moment_μB_per_formula_unit": 0.0, "formation_energy_with_spin_orbit_eV_per_atom": -0.512, "band_gap_with_spin_orbit_eV": 0.0, "states_at_fermi_level_with_spin_orbit_per_eV_per_atom": 0.39, "dimensions_of_bonding": 3, "is_polar": false, "nearest_neighbours_Å": {"Ga–Ga": 2.6, "Ba–Ga": 3.33, "Ba–Bi": 3.61}, "neighbours": {"Ba1": "2 Ga at 3.43 and 4.21 Å, 2 Bi at 3.61 and 4.03 Å and 8 Ba at 4.17 to 4.34 Å", "Ba2": "3 Ga (2 at 3.33 and 1 at 3.42 Å), 8 Ba at 3.99 to 4.45 Å and 1 Bi at 4.01 Å", "Ba3": "3 Ga (2 at 3.47 and 1 at 3.73 Å), 2 Bi at 3.79 and 4.46 Å and 7 Ba at 4.17 to 4.45 Å", "Ga1": "8 Ba (4 at 3.33, 2 at 3.43 and 2 at 3.73 Å) and 1 Ga at 3.42 Å", "Ga2": "1 Ga at 2.60 Å and 8 Ba (2 at 3.42, 4 at 3.47 and 2 at 4.21 Å)", "Bi1": "12 Ba (4 at 4.01, 4 at 4.03 and 4 at 4.46 Å) [icosahedron]", "Bi2": "8 Ba (4 at 3.61 and 4 at 3.79 Å)"}, "lowest_mixture_of_other_formulas": null, "energy_above_that_mixture_meV_per_atom": null}, "structure": {"cell": {"a": 10.888, "b": 11.952, "c": 12.253}, "sites": [["Ba", "8l", 0, 0.309, 0.2287], ["Ba", "8m", 0.1832, 0, 0.1675], ["Ba", "8n", 0.2839, 0.317, 0], ["Ga", "4g", 0, 0.143, 0], ["Ga", "4i", 0, 0, 0.3939], ["Bi", "2b", 0, 0.5, 0.5], ["Bi", "2d", 0.5, 0, 0.5]], "relaxed_in": "r²SCAN", "before_relaxation": {"source": "a calculated one from the Alexandria database", "space_group": "Immm", "cell": {"a": 10.966, "b": 12.01, "c": 12.262}, "sites": [["Ba", "8l", 0, 0.3101, 0.2374], ["Ba", "8m", 0.1849, 0, 0.1664], ["Ba", "8n", 0.275, 0.3205, 0], ["Ga", "4g", 0, 0.1497, 0], ["Ga", "4i", 0, 0, 0.3942], ["Bi", "2b", 0, 0.5, 0.5], ["Bi", "2d", 0.5, 0, 0.5]]}}, "notes_on_the_results": {"notes": ["DFT reaches this structure both by itself and after a learned potential has taken the relaxation's first steps. No distortion of lower symmetry was looked for, except any that an order of spins or orbitals brings, so the crystal may be unstable against one.", "The values with spin–orbit coupling rest on a further run, with no atom moved and the spins started along c. All the others leave it out. The coupling's change in the states at the Fermi level is only rough, above all near a band's edge, since its tetrahedra aren't corrected for the bands' curvature.", "DFT often gives a metal weak moments that the real one lacks, so this one's may not be real."]}, "run_times": {"relaxation_and_ground_state": ["The learned potential PET-MAD, first guess at the structure, which DFT may not use (18 atoms): 12 s on 4 vCPUs (AMD EPYC).", "r²SCAN single point, 3 runs (18 atoms): from 28 s (45 k-points, light settings) to 84 s (16 k-points, spin-polarised) on 4 vCPUs (Intel Xeon), summing to 3.3 min.", "r²SCAN single point, 8 runs (spin-polarised, light settings): from 25 s to 85 s (both of those: 18 atoms, 45 k-points) on 16 vCPUs, summing to 6.4 min.", "r²SCAN relaxation, 7 runs: from 35 s (18 atoms, 72 k-points, 6 steps) to 3.0 min (36 atoms, 36 k-points, spin-polarised, 7 steps) on 16 vCPUs, summing to 10 min.", "r²SCAN single point with band energies (36 atoms, 54 k-points, bands at 37 k-points, spin-polarised): 1.7 min on 16 vCPUs (AMD EPYC).", "r²SCAN single point with density of states (36 atoms, 3×3×3 k-mesh, 6×6×6 k-mesh for the density of states, spin-polarised): 2.8 min on 16 vCPUs (AMD EPYC).", "r²SCAN+SOC single point with density of states (36 atoms, 3×3×3 k-mesh, 6×6×6 k-mesh for the density of states): 2.2 h on 16 vCPUs (Intel Xeon).", "Together these used 41 vCPU-hours."]}}